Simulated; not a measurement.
{"formula": "Zr3TiMn8", "space_group": "P1", "property": "magnetic moments under pressure", "method": {"name": "r²SCAN, from cells of slightly less and more volume with the shape and atoms relaxed, at 0 K", "program": "dft", "known_error": "In our tests of r²SCAN on three strongly magnetic metals, the net moment's fall with pressure was within 12% of the measured one in two of them, but three times too small in YFe₂, and in 29 crystals whose d ln m/d ln V was 1 or more, another meta-GGA found no magnetic order in half, and typically differed by a factor of two in the rest."}, "notes": ["r²SCAN can give V, Cr or Mn moments that are too large, or that the real metal lacks, and may then make it far too soft. In one test, on ten metals in which a third or more of the atoms were of those elements and had at least 1 μB, three bulk moduli were 24 to 43% below the measured ones, and the rest within 18%.", "The remaining notes are on the crystal's structure and ground state.", "A non-collinear magnetic order, of which none was calculated, may be lower.", "r²SCAN can give a metal moments that are too large, or that the real one lacks, and can choose the wrong order.", "r²SCAN's large moments on Mn made several metals' volumes over 5% too large in our tests."], "caution": "The crystal's structure or ground state is in some doubt; see the notes after the results.", "structure": {"cell": {"a": 5.143, "b": 5.15, "c": 8.856, "alpha": 88.88, "beta": 73.25, "gamma": 60.11}, "sites": [["Zr", "1a", 0, 0, 0], ["Zr", "1a", 0.0294, 0.5021, 0.5092], ["Zr", "1a", 0.2719, 0.3958, 0.1308], ["Ti", "1a", 0.2316, 0.8965, 0.6288], ["Mn", "1a", 0.1286, 0.4387, 0.8164], ["Mn", "1a", 0.1409, 0.9588, 0.3196], ["Mn", "1a", 0.6199, 0.4603, 0.8123], ["Mn", "1a", 0.6208, 0.9493, 0.8141], ["Mn", "1a", 0.6339, 0.699, 0.0676], ["Mn", "1a", 0.6347, 0.1976, 0.5688], ["Mn", "1a", 0.6463, 0.4492, 0.3207], ["Mn", "1a", 0.6475, 0.9367, 0.3227]], "relaxed_in": "r²SCAN", "starting_structure": "a calculated one from the Alexandria database"}, "values": {"log_moment_slope_with_log_volume": 1.32, "hydrostatic_bulk_modulus_GPa": 80.6}, "ground_state": {"method": "r²SCAN", "program": "dft", "energy_above_hull_meV_per_atom": 25, "magnetic_order": "antiferromagnetic"}, "notes_on_the_results": {"notes": ["With 2% less and more volume (steps of 0.02 in ln V), and the shape and atoms relaxed, in the same magnetic order, the pressure changes by +1.67 and −1.56 GPa, which is a bulk modulus of 80.6 GPa. Each 1% of volume changes a by 0.32%, b by 0.32% and c by 0.35%, and the angles too.", "The integral of the spin density's size, which is 2.44 μB per atom, changes by −2.72% when squeezed and by +2.57% when stretched, so d ln m/d ln V is 1.32.", "The remaining notes are on the crystal's structure and ground state.", "The crystal's relaxation began in space group R3m with 12 atoms in the primitive cell, and didn't keep that symmetry.", "Another structure of this formula, one from the Materials Project in space group P3m1, lies 23 meV per atom below the crystal.", "Against the structure on which the magnetic orders were first compared, the lowest one's relaxation strains the crystal by up to 1.4% and shifts atoms by up to 0.13 Å."]}, "run_times": {"this_property": ["r²SCAN relaxation in a fixed cell, 9 runs (24 atoms, 240 k-points, spin-polarised): from 3.5 min (1 step) to 16 min (5 steps) on 16 vCPUs (Intel Xeon), summing to 91 min."]}}